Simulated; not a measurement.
{"series": "Metals at charge +2 in amorphous Al₃O₃N", "what_changes": "the metal", "about": "These values are gathered from the members' own records, and the series may have further members that aren't given here. A pair of members is compared in the methods that have both. The methods disagree on it if two put it in opposite orders, each by more than any stated margin, and it's otherwise too close to tell if one is within that margin. Signs are counted likewise. A percentage is null where the mean size is within the margin. Agreement between methods doesn't show that they're right.", "quantities": [{"quantity": "the barrier to moving 10 Å from the lowest site, in eV", "methods_and_checks": ["Plane-wave PAW DFT, at Γ, as means over one to four periodic amorphous cells. The cells were quenched by a learned potential, or built by bond switching with an assumed chemistry and annealed by one, and then relaxed by DFT. r²SCAN found the structures. The other methods are single points at its lowest sites and its one or two highest tops, and may themselves prefer others. DD-PBE0 is PBE0 with 1/ε∞ of exact exchange. The guest is one added atom, and a charge is the whole cell's. The barriers missed their check, as singly charged ions' barriers in SiO₂ and As₂Se₃ were about a quarter too low, and most other films and charges are unchecked. Cells scatter by about 20%, and barriers over 2.8 eV are usually too high, as lower chains are missed."], "members": [{"member": "Be", "note": "r²SCAN's cells give 2.97 and 2.30.", "r²SCAN": 2.64, "r²SCAN+rVV10": 2.66, "PBEsol": 2.6, "HSE06": 2.58, "DD-PBE0": 2.59}, {"member": "Mg", "note": "Some have doubts on their state or path.", "r²SCAN": 2.61, "r²SCAN+rVV10": 2.62, "PBEsol": 2.38, "HSE06": 2.52, "DD-PBE0": 2.55}, {"member": "Ca", "note": "Some have doubts on their state or path.", "r²SCAN": 3.03, "r²SCAN+rVV10": 3.04, "PBEsol": 2.8, "HSE06": 2.98, "DD-PBE0": 3.02}, {"member": "V", "note": "Some have doubts on their state or path.", "r²SCAN": 3.08, "r²SCAN+rVV10": 3.1, "PBEsol": 2.89, "DD-PBE0": 3.02}, {"member": "Cr", "note": "r²SCAN's cells give 2.17 and 2.68.", "r²SCAN": 2.42, "r²SCAN+rVV10": 2.44, "PBEsol": 2.45, "HSE06": 2.38, "DD-PBE0": 2.35}, {"member": "Mn", "note": "r²SCAN's cells give 2.48 and 2.38. Some have doubts on their state or path.", "r²SCAN": 2.43, "r²SCAN+rVV10": 2.47, "PBEsol": 2.29, "HSE06": 2.42, "DD-PBE0": 2.41}, {"member": "Zn", "note": "r²SCAN's cells give 3.17 and 2.23. Some have doubts on their state or path.", "r²SCAN": 2.7, "r²SCAN+rVV10": 2.72, "PBEsol": 2.6, "HSE06": 2.66, "DD-PBE0": 2.65}, {"member": "Ge", "note": "r²SCAN's cells give 3.65 and 3.64.", "r²SCAN": 3.64, "r²SCAN+rVV10": 3.66, "PBEsol": 3.19, "HSE06": 3.48, "DD-PBE0": 3.52}, {"member": "Mo", "note": "r²SCAN's cells give 3.94 and 3.14. Some have doubts on their state or path.", "r²SCAN": 3.54, "r²SCAN+rVV10": 3.56, "PBEsol": 3.39, "HSE06": 3.44, "DD-PBE0": 3.42}, {"member": "Cd", "note": "r²SCAN's cells give 3.15 and 3.13. Some have doubts on their state or path.", "r²SCAN": 3.14, "r²SCAN+rVV10": 3.19, "PBEsol": 3.14, "HSE06": 3.04, "DD-PBE0": 3.0}, {"member": "Sn", "note": "r²SCAN's cells give 3.43 and 3.50. Some have doubts on their state or path.", "r²SCAN": 3.46, "r²SCAN+rVV10": 3.49, "PBEsol": 3.08, "HSE06": 3.3, "DD-PBE0": 3.33}, {"member": "Ba", "note": "r²SCAN's cells give 4.15 and 5.23. Some have doubts on their state or path.", "r²SCAN": 4.69, "r²SCAN+rVV10": 4.71, "PBEsol": 4.41, "HSE06": 4.56, "DD-PBE0": 4.57}, {"member": "Re", "note": "r²SCAN's cells give 3.64 and 2.94. Some have doubts on their state or path.", "r²SCAN": 3.29, "r²SCAN+rVV10": 3.3, "PBEsol": 3.08, "HSE06": 3.3, "DD-PBE0": 3.35}, {"member": "Pb", "note": "r²SCAN's cells give 4.73 and 3.60. Some have doubts on their state or path.", "r²SCAN": 4.16, "r²SCAN+rVV10": 4.17, "PBEsol": 4.0, "HSE06": 4.1, "DD-PBE0": 4.11}]}]}